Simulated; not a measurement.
{"title": "HF replacing NH₂ on (*N)₂(*NH)Zr(NH₂), with H₂O as the proton's relay, on β-Si₃N₄(0001) with 6.0 NH₂ and 6.0 NH per nm²", "sort": "exchange of an end group", "process": "chemical etching, by neutral molecules or atoms in a vacuum, with no ions, light or solvent", "equation": "(*N)₂(*NH)Zr(NH₂) + HF(g) + H₂O(g) → (*N)₂(*NH)ZrF + H₂O(g) + NH₃(g)", "notation": "A star marks an atom that is bound to the rest of the solid, a dot a dangling bond, and (g) one molecule or atom in the gas.", "surface": "β-Si₃N₄(0001) with 6.0 NH₂ and 6.0 NH per nm². Zr took the place of the reacting Si atom. The reacting atom also has a dative bond to *NH, which the step's equation leaves out.", "molecules": ["HF, hydrogen fluoride", "H₂O, water"], "series": [{"series": "A molecule breaks one of a surface atom's bonds (the etchant: HF; the surface: β-Si₃N₄(0001) with 6.0 NH₂ and 6.0 NH per nm²; the site: 1; the bond: to NH₂; the atom's end groups: (NH₂); the atom's bonds to the solid: 3; the reacting element: Zr)", "what_changes": "the proton's relay", "here": "H₂O"}, {"series": "A molecule breaks one of a surface atom's bonds (the etchant: HF; the proton's relay: H₂O; the surface: β-Si₃N₄(0001) with 6.0 NH₂ and 6.0 NH per nm²; the site: 1; the bond: to NH₂; the atom's end groups: (NH₂); the atom's bonds to the solid: 3)", "what_changes": "the reacting element", "here": "Zr"}], "method": {"slab": "The slab was cut from the bulk crystal, with five atomic planes. Its lowest layers are held at the bulk's places, and their cut bonds are capped with H. Its top was annealed with the learned potential PET-MAD-S 1.6, and r²SCAN+rVV10 then chose among several forms. For this record DFT relaxed all but the 60 held atoms of the slab's 159 (ZrSi₄₄N₆₉H₄₅), in a periodic cell of 13.16 by 13.16 Å at 120° (1.50 nm²) that is 25 Å high. The cell's sides and the held atoms' places were set beforehand, with our DFT code, another plane-wave PAW code.", "dft": "Plane-wave PAW DFT in VASP 6.6.1, with a cutoff of 500 eV, the Γ point alone, Gaussian smearing of 0.01 eV and a dipole correction. Each gas is one molecule in a box, at the same cutoff. The PAW datasets are VASP's F_GW_new, H_GW, N_GW_new, O_GW_new, Si and Zr_sv_GW, whose projectors are applied in real space on slabs. Structures were converged on r²SCAN+rVV10's own forces, to 0.03 eV/Å unless a doubt says otherwise, by our optimiser, in which a learned potential only chooses the next point. Each energy is then a single point from a fresh start, with its total moment held at a whole number. Where a closed shell on a slab had orbitals that polarise easily, or a narrow gap, a start with opposed moments was tried too, and a triplet if that won, if the gap was narrow or, in r²SCAN+rVV10, if one atom had filled and empty levels close together. A molecule with a small gap was tried at other total moments. Other methods began from r²SCAN+rVV10's moments, and on a slab kept an open shell's total. The lowest state is given, and that search can miss a lower one. The values in HSE06-D3(BJ), rev-vdW-DF2 and RPBE are such single points on r²SCAN+rVV10's structures, and not those methods' own minima or saddles. RPBE has no dispersion term, so can put a state that dispersion binds, as it does a large adsorbed molecule, far too high. Short launches in RPBE start each run, seed its spins, and print the charges of r²SCAN+rVV10's orbitals, which they then hold still. Their energies and forces, of which VASP can warn, aren't used. HSE06's exact exchange is on VASP's coarser grid (PRECFOCK = Fast), which by an estimate puts about 1% of such cases off by 0.02 to 0.05 eV, or over 10% of a small value.", "search": "Paths were searched with the potential PET-MAD (PET-MAD-S 1.6, learned from r²SCAN without spin), with D3(BJ) added. From 1 choice of reacting atoms it relaxed 179 poses with the bonds half made, tried to climb from 29 of them to saddles, and drove the bonds from 16 other starts, and found 18 paths, repeats included. 4 of the lowest paths were then tried in DFT. The record gives one that runs downhill from the gas if there is one, and otherwise the lowest, preferring those without side reactions. Each saddle has a negative curvature in DFT, and was followed down on both sides. A lower path, or another reaction altogether, may exist. Any barrier between the gas and the path's start wasn't searched for in DFT. Beside those counts, a second search from 38 new starts, with another learned potential, offered DFT two further paths. The lowest product was also sought by a second search, from new starts. Adsorbed forms were then sought again, by 347 relaxations on PET-MAD, this time also keeping those in which a proton passes to a base. Some began on the nearby NH₂ groups, which was only tried for hydrogen halides. DFT relaxed 3 of the new forms, which gave the adsorbed complex.", "clusters": "A value “on a cluster” is the slab's in HSE06-D3(BJ), plus the named method's less HSE06-D3(BJ)'s on H26FN9OSi5Zr, which is cut from each structure around the reacting atoms, with H on its 16 cut bonds. A gas is its own cluster. Those runs are PySCF's, all-electron and scalar-relativistic (X2C), with density fitting and no counterpoise correction. The functionals are in x2c-TZVPPall with added diffuse functions, and the VV10 and rVV10 terms are evaluated on densities that were converged without them. Whatever the cluster leaves out, such as most of a molecule's binding by dispersion, stays the hybrid's. As a test of the cut, the change from r²SCAN+rVV10 to HSE06-D3(BJ) in the reaction energy differs by 0.01 eV between cluster and slab, or 1% of that value. In six steps of deposition, ωB97M-V's values on a cluster lay a mean 0.07 eV (6%) from its values on the whole slab in our DFT code, mostly binding more, and 0.19 eV (25%) for one adsorption.", "zero_point_terms": "They are harmonic, from the vibrations of 15 atoms at and around the reacting bonds, with all the others held. DFT's are from central differences of 0.03 Å, which soften the turning of an X–H, so that a free H₂'s or HF's reads up to about 200i cm⁻¹. "}, "known_errors": ["Where 17 saddles from the same search were set against experiments, mostly for small molecules on silicon and metals, r²SCAN+rVV10's energy from the gas was off by 0.38 eV on average (70% of their mean size), and too low in 16. Against seven measured activation energies of eliminations from silanes, halodisilanes and germanes in the gas, r²SCAN+rVV10 with zero-point terms was off by 0.18 eV on average (8%), and missed our mark on the changes between like reactions (0.28 eV off, or about 100% of their mean size). On those molecules ωB97M-V (7%) and CCSD(T) (5%) met our marks. The highest step of one atom's removal didn't predict the measured activation energies of eight whole etches of Si and SiO₂, and missed our mark. Three of those, all by halogens or their atoms, had a stage for which no path to a stable product was found, and the other five were off by 0.8 eV on average (about 80%). These checks, and any counts of repeated searches, are from calculations in our DFT code, another code. The quickest 26 of 28 steps that were searched afresh in both codes had the same sort of outcome, though in one a search found only a part of the path. Their r²SCAN+rVV10 barriers and other energies differed by a mean 0.018 eV (under 2%), and by at most 0.05 eV but for two reaction energies (0.13 and 0.28 eV), whose searches probably found different products. The other 2 weren't compared.", "In a random 44 steps with a whole barrier, a harder search from another seed moved that by a mean 0.04 eV (3%), and lowered no highest saddle by over 0.05 eV, but in two it found only a barrier 0.3 or 0.5 eV (5 or 48%) higher. Of eight with a partial or stray path, it lowered one by 1.05 eV (75% of those barriers' mean). Of 11 with no barrier, it gave a saddle in one. ", "Energies are electronic ones, extrapolated to no smearing, with no zero-point, thermal or entropy terms and no spin–orbit coupling. They hold for this slab and coverage, and the slab's size wasn't varied for this case.", "A lower adsorbed form may still lie nearby. "], "doubts": ["The crystal's own narrow channels run straight through the slab, to its held back.", "Some of these results are doubtful; see the notes after them."], "reacting_bonds": {"mechanism_searched": "The reacting Zr atom gains F, and the N atom from which it parts gains H. The proton goes by way of H₂O, which takes it and gives up one of its own.", "site_and_mechanism": "by a relay", "bonds_to_form": ["Zr85–F160", "O162–H161", "N133–H163"], "bonds_to_break": ["F160–H161", "O162–H163", "Zr85–N133"]}, "outcome": "One saddle was found on the path. The step's largest rise is from intermediate 1 to the products apart.", "values": [{"quantity": "barrier, for a later part of the step", "definition": "The energy of the saddle less that of intermediate 1.", "eV": {"r²SCAN+rVV10": 0.34, "HSE06-D3(BJ)": 0.28, "rev-vdW-DF2": 0.31, "RPBE": 0.1, "ωB97M-V on a cluster": 0.34}, "agreement": "The slab's 3 methods with dispersion span 0.06 eV, or 18% of r²SCAN+rVV10's value.", "zero_point_term_to_add_eV": {"r²SCAN+rVV10": -0.06}}, {"quantity": "saddle's energy from the gas, for a later part of the step", "definition": "The energy of the saddle less that of the reactants apart. It's negative where the saddle lies below the gas's level.", "eV": {"r²SCAN+rVV10": -2.28, "HSE06-D3(BJ)": -2.1, "rev-vdW-DF2": -2.11, "RPBE": -1.6, "ωB97M-V on a cluster": -2.13}, "agreement": "The slab's 3 methods with dispersion agree on the sign, and span 0.18 eV, or 8% of r²SCAN+rVV10's value. RPBE, without dispersion, has the same sign as r²SCAN+rVV10.", "zero_point_term_to_add_eV": {"r²SCAN+rVV10": 0.21}}, {"quantity": "reverse barrier, for a part of the step", "definition": "The energy of the saddle less that of the path's end.", "eV": {"r²SCAN+rVV10": 0.14, "HSE06-D3(BJ)": 0.2, "rev-vdW-DF2": 0.2, "RPBE": 0.31, "ωB97M-V on a cluster": 0.17}, "agreement": "The slab's 3 methods with dispersion span 0.06 eV, or 43% of r²SCAN+rVV10's value.", "zero_point_term_to_add_eV": {"r²SCAN+rVV10": -0.01}}, {"quantity": "largest rise", "definition": "Each method's own largest rise from one state to a later one, between the reactants and the products, among the states that it calculated. In r²SCAN+rVV10 it's from intermediate 1 to the products apart.", "eV": {"r²SCAN+rVV10": 1.21, "HSE06-D3(BJ)": 1.03, "rev-vdW-DF2": 1.04, "RPBE": 0.39, "ωB97M-V on a cluster": 1.1}, "agreement": "The slab's 3 methods with dispersion span 0.18 eV, or 15% of r²SCAN+rVV10's value.", "zero_point_term_to_add_eV": {"r²SCAN+rVV10": -0.2}}, {"quantity": "adsorption energy", "definition": "The energy of the adsorbed complex less that of the reactants apart. It's negative where the gas binds, and includes a proton's move to a base. Only places near the reacting sites were searched.", "eV": {"r²SCAN+rVV10": -1.53, "HSE06-D3(BJ)": -1.39, "rev-vdW-DF2": -1.45, "RPBE": -0.78, "ωB97M-V on a cluster": -1.26}, "agreement": "The slab's 3 methods with dispersion agree on the sign, and span 0.14 eV, or 9% of r²SCAN+rVV10's value. RPBE, without dispersion, has the same sign as r²SCAN+rVV10.", "zero_point_term_to_add_eV": {"r²SCAN+rVV10": 0.21}}, {"quantity": "reaction energy", "definition": "The energy of the products apart less that of the reactants apart. It's negative where the step releases energy. The surface after was relaxed from this path's end, and may not be in its lowest form.", "eV": {"r²SCAN+rVV10": -1.42, "HSE06-D3(BJ)": -1.34, "rev-vdW-DF2": -1.38, "RPBE": -1.52, "ωB97M-V on a cluster": -1.37}, "agreement": "The slab's 3 methods with dispersion agree on the sign, and span 0.08 eV, or 6% of r²SCAN+rVV10's value. RPBE, without dispersion, has the same sign as r²SCAN+rVV10.", "zero_point_term_to_add_eV": {"r²SCAN+rVV10": 0.07}}, {"quantity": "reaction energy before anything leaves", "definition": "The energy of the path's end less that of the reactants apart.", "eV": {"r²SCAN+rVV10": -2.42, "HSE06-D3(BJ)": -2.3, "rev-vdW-DF2": -2.31, "RPBE": -1.91, "ωB97M-V on a cluster": -2.3}, "agreement": "The slab's 3 methods with dispersion agree on the sign, and span 0.12 eV, or 5% of r²SCAN+rVV10's value. RPBE, without dispersion, has the same sign as r²SCAN+rVV10.", "zero_point_term_to_add_eV": {"r²SCAN+rVV10": 0.22}}, {"quantity": "desorption energy of what leaves", "definition": "The energy of the products apart less that of the path's end. It includes the surface's relaxation afterwards, and no barrier to it was searched for.", "eV": {"r²SCAN+rVV10": 1.0, "HSE06-D3(BJ)": 0.96, "rev-vdW-DF2": 0.93, "RPBE": 0.39, "ωB97M-V on a cluster": 0.92}, "agreement": "The slab's 3 methods with dispersion agree on the sign, and span 0.07 eV, or 7% of r²SCAN+rVV10's value. RPBE, without dispersion, has the same sign as r²SCAN+rVV10.", "zero_point_term_to_add_eV": {"r²SCAN+rVV10": -0.15}}], "notes": ["In the adsorbed complex a proton is already shared or has passed to a base, and no other bond has changed.", "Where two minima follow each other on the path, the saddle between them wasn't located. They can differ in conformation or in bonding.", "A separate search over sites and conformers found no product of this equation alone that lies more than 0.05 eV below this path's.", "No rate is given, since the barrier or the vibrations that were calculated don't support one."], "states": {"about": "All of these are r²SCAN+rVV10's, unless a key names another method. An atom's number is its place in the cell, and a bonded neighbour is any atom within about 1.3 times the sum of the covalent radii, which at a saddle can be a mere contact. Energies count from the surface before the step, with any arriving gas far away. An imaginary wavenumber is from DFT's curvature along a direction that the optimiser's model gave, so its size is roughly a lower limit. Stiff vibrations are the harmonic ones above 1300 cm⁻¹, of the atoms around the reacting bonds alone. A slab's gap and edges are those of the whole thin slab at its k-points, surface states and underside included, so they aren't the material's own. Where a molecule has no bound empty level, its LUMO is a state of its box. The dipole is the whole cell's, and is positive where its positive end is on top. Bader's charges are from VASP's smooth valence density, in basins that critic2 found, and in tests lay up to 0.23 e from those of our DFT code (about 6% of Si's, and 10% of H's). ", "in_order": [{"state": "the surface before the step", "is": "a minimum", "lengths_Å": {"Zr85–N133": 2.1}, "stiff_vibrations_per_cm": [1523, 3383, 3434, 3484, 3579], "bonded_neighbours_Å": {"Zr85": "N79 2.06, N99 2.06, N94 2.07, N133 2.10, N100 2.64", "N133": "H139 1.01, H136 1.01, Zr85 2.10"}, "bader_charges_e": {"Zr85": 2.44, "N133": -1.47}, "gap_eV": {"r²SCAN+rVV10": 3.66, "HSE06-D3(BJ)": 4.14}, "band_edges_from_the_vacuum_eV": {"r²SCAN+rVV10": {"highest_filled": -4.28, "lowest_empty": -0.63}, "HSE06-D3(BJ)": {"highest_filled": -4.87, "lowest_empty": -0.73}}, "dipole_e_Å": 0.72}, {"state": "the first arriving gas", "is": "a molecule of HF", "lengths_Å": {"F160–H161": 0.92}, "stiff_vibrations_per_cm": [4055], "bonded_neighbours_Å": {"F160": "H161 0.92", "H161": "F160 0.92"}, "bader_charges_e": {"F160": -0.77, "H161": 0.77}, "homo_lumo_gap_eV": {"r²SCAN+rVV10": 9.72, "HSE06-D3(BJ)": 10.73}}, {"state": "the second arriving gas", "is": "a molecule of H₂O", "lengths_Å": {"O162–H163": 0.96}, "stiff_vibrations_per_cm": [1629, 3778, 3882], "bonded_neighbours_Å": {"O162": "H163 0.96, H164 0.96", "H163": "O162 0.96"}, "bader_charges_e": {"O162": -1.25, "H163": 0.62}, "homo_lumo_gap_eV": {"r²SCAN+rVV10": 7.19, "HSE06-D3(BJ)": 7.95}}, {"state": "the adsorbed complex", "is": "a minimum off the path, the lowest that was found before the step's heavy atoms react, which may lie at another site", "energy_eV": -1.53, "lengths_Å": {"O162–H161": 4.13, "F160–H161": 3.1, "O162–H163": 1.0, "H161–N143": 1.05, "F160–H147": 1.43}, "bonded_neighbours_Å": {"N143": "H149 1.02, H161 1.05, H147 1.10, Si89 1.81", "H147": "N143 1.10", "F160": "none", "H161": "N143 1.05", "O162": "H164 0.96, H163 1.00", "H163": "O162 1.00"}, "bader_charges_e": {"N143": -1.62, "H147": 0.59, "F160": -0.81, "H161": 0.53, "O162": -1.34, "H163": 0.69, "sum over the atoms from the gas": -0.31}, "gap_eV": {"r²SCAN+rVV10": 3.81, "HSE06-D3(BJ)": 4.46}, "dipole_e_Å": 0.41, "other_bonds_since_the_reactants": "N143–H161 formed"}, {"state": "the path's start", "is": "a minimum", "energy_eV": -2.61, "lengths_Å": {"Zr85–F160": 2.1, "O162–H161": 0.99, "N133–H163": 1.02, "F160–H161": 1.65, "O162–H163": 2.09, "Zr85–N133": 2.5}}, {"state": "intermediate 1", "is": "a minimum", "energy_eV": -2.62, "lengths_Å": {"Zr85–F160": 2.09, "O162–H161": 0.99, "N133–H163": 1.02, "F160–H161": 1.69, "O162–H163": 2.51, "Zr85–N133": 2.49}, "bonded_neighbours_Å": {"Zr85": "N99 2.05, N79 2.07, N94 2.12, N133 2.49, N100 2.76, N103 2.80, F160 2.09", "N133": "H136 1.02, H163 1.02, H139 1.02, Zr85 2.49", "F160": "Zr85 2.09", "H161": "O162 0.99", "O162": "H164 0.96, H161 0.99", "H163": "N133 1.02"}, "bader_charges_e": {"Zr85": 2.51, "N133": -1.33, "F160": -0.8, "H161": 0.68, "O162": -1.31, "H163": 0.47}, "gap_eV": {"r²SCAN+rVV10": 3.53, "HSE06-D3(BJ)": 3.99}, "dipole_e_Å": 0.86}, {"state": "the saddle", "is": "a saddle", "energy_eV": -2.28, "lengths_Å": {"Zr85–F160": 2.04, "O162–H161": 0.98, "N133–H163": 1.02, "F160–H161": 1.72, "O162–H163": 2.51, "Zr85–N133": 3.56}, "angles_deg": {"H161–F160–Zr85": 132, "N133–Zr85–F160": 51, "F160–H161–O162": 170, "H163–O162–H161": 69, "O162–H163–N133": 139, "Zr85–N133–H163": 90}, "bonded_neighbours_Å": {"Zr85": "N99 2.03, N79 2.04, N94 2.07, N100 2.68, F160 2.04", "N133": "H136 1.02, H139 1.02, H163 1.02", "F160": "Zr85 2.04", "H161": "O162 0.98", "O162": "H164 0.96, H161 0.98", "H163": "N133 1.02"}, "bader_charges_e": {"Zr85": 2.48, "N133": -1.27, "F160": -0.79, "H161": 0.68, "O162": -1.31, "H163": 0.44}, "gap_eV": {"r²SCAN+rVV10": 3.56, "HSE06-D3(BJ)": 4.03}, "dipole_e_Å": 0.82}, {"state": "intermediate 2", "is": "a minimum", "energy_eV": -2.35, "lengths_Å": {"Zr85–F160": 2.04, "O162–H161": 0.98, "N133–H163": 1.02, "F160–H161": 1.76, "O162–H163": 3.99, "Zr85–N133": 4.22}}, {"state": "the path's end", "is": "a minimum", "energy_eV": -2.42, "lengths_Å": {"Zr85–F160": 2.03, "O162–H161": 0.98, "N133–H163": 1.02, "F160–H161": 1.69, "O162–H163": 2.22, "Zr85–N133": 5.85}, "bonded_neighbours_Å": {"Zr85": "F160 2.03, N79 2.04, N99 2.06, N94 2.06, N100 2.62", "N133": "H136 1.02, H139 1.02, H163 1.02", "F160": "Zr85 2.03", "H161": "O162 0.98", "O162": "H164 0.96, H161 0.98", "H163": "N133 1.02"}, "bader_charges_e": {"Zr85": 2.49, "N133": -1.28, "F160": -0.79, "H161": 0.71, "O162": -1.33, "H163": 0.48}, "gap_eV": {"r²SCAN+rVV10": 3.61, "HSE06-D3(BJ)": 4.07}, "dipole_e_Å": 0.81}, {"state": "the surface after the step", "is": "a minimum", "lengths_Å": {"Zr85–F160": 1.98}, "stiff_vibrations_per_cm": [3349, 3392], "bonded_neighbours_Å": {"Zr85": "F160 1.98, N79 2.05, N99 2.06, N94 2.06, N100 2.64", "F160": "Zr85 1.98"}, "bader_charges_e": {"Zr85": 2.5, "F160": -0.77}, "gap_eV": {"r²SCAN+rVV10": 3.83, "HSE06-D3(BJ)": 4.34}, "band_edges_from_the_vacuum_eV": {"r²SCAN+rVV10": {"highest_filled": -4.55, "lowest_empty": -0.72}, "HSE06-D3(BJ)": {"highest_filled": -5.14, "lowest_empty": -0.8}}, "dipole_e_Å": 0.5}, {"state": "the first leaving gas", "is": "a molecule of H₂O", "lengths_Å": {"O162–H161": 0.96}, "stiff_vibrations_per_cm": [1634, 3781, 3884], "bonded_neighbours_Å": {"H161": "O162 0.96", "O162": "H161 0.96, H164 0.96"}, "bader_charges_e": {"H161": 0.62, "O162": -1.24}, "homo_lumo_gap_eV": {"r²SCAN+rVV10": 7.19, "HSE06-D3(BJ)": 7.95}}, {"state": "the second leaving gas", "is": "a molecule of NH₃", "lengths_Å": {"N133–H163": 1.01}, "stiff_vibrations_per_cm": [1662, 1662, 3443, 3565, 3565], "bonded_neighbours_Å": {"N133": "H163 1.01, H136 1.01, H139 1.01", "H163": "N133 1.01"}, "bader_charges_e": {"N133": -1.2, "H163": 0.39}, "homo_lumo_gap_eV": {"r²SCAN+rVV10": 6.21, "HSE06-D3(BJ)": 6.76}}]}, "structures": {"about": "Positions in Å of the reacting groups and the atoms that hold them, with the vacuum along +z. The minima and saddles are r²SCAN+rVV10's. The slab is periodic in its plane, so two bonded atoms may be printed a cell apart.", "the path's start": "N79 1.98 1.30 11.46; Zr85 1.75 1.80 13.46; N94 2.24 3.85 13.38; N99 -0.15 2.39 12.94; N100 4.41 2.37 12.90; N103 2.17 -0.91 13.00; N133 3.36 1.24 15.29; H136 3.73 2.10 15.68; H139 4.17 0.69 15.00; F160 0.70 1.10 15.14; H161 1.13 -0.16 16.11; O162 1.62 -0.80 16.68; H163 2.90 0.71 16.04; H164 1.23 -0.70 17.56", "the saddle": "N79 1.98 1.28 11.43; Zr85 1.75 1.87 13.37; N94 2.23 3.89 13.35; N99 -0.17 2.38 12.98; N100 4.35 2.36 12.94; N103 2.17 -0.92 12.99; N133 4.05 1.68 16.08; H136 3.18 1.97 16.50; H139 4.80 1.92 16.73; F160 1.47 1.10 15.24; H161 1.93 -0.40 15.93; O162 2.33 -1.17 16.40; H163 4.01 0.67 16.05; H164 2.11 -1.03 17.32", "the path's end": "N79 2.01 1.29 11.42; Zr85 1.81 1.88 13.36; N94 2.24 3.90 13.31; N99 -0.16 2.35 13.01; N100 4.35 2.35 12.95; N103 2.16 -0.92 12.97; N133 5.96 -0.78 16.52; H136 6.17 -0.34 17.41; H139 6.30 -1.73 16.59; F160 2.12 1.17 15.23; H161 2.48 -0.28 16.00; O162 2.73 -1.09 16.50; H163 4.94 -0.84 16.46; H164 2.36 -0.95 17.37"}, "notes_on_the_results": {"doubts": ["At the path's start F160–H161 and O162–H163 parted already. No saddle was located for that, and one may lie higher.", "One of the potential's lowest adsorbed complexes reacted as DFT relaxed it, by this step or another, so there may be a way with no barrier.", "At the saddle none of the step's own bonds is clearly forming or breaking: each is either well beyond a bond's length or little changed by the unstable mode, in which H139 moves most. So it's either a very loose saddle or that of another motion on the way, such as a group's turning. Values that rest on it are this path's, and a better path may lie lower."]}, "run_times": ["search for the step's paths with the learned potential PET-MAD and D3(BJ) (164 atoms): 7,994 s on 16 vCPUs (AMD EPYC).", "starts for a second search with the learned potential PET-MAD and D3(BJ) (164 atoms): 874 s on 8 vCPUs (AMD EPYC).", "searches for saddles and their ends with a learned potential, and not DFT (164 atoms): 217 s on one shared H100.", "single points on a second search's paths with the learned potential PET-MAD and D3(BJ) (164 atoms): 388 s on 4 vCPUs (AMD EPYC).", "search for the lowest product with the learned potential PET-MAD and D3(BJ), 3 runs (161 to 164 atoms): 287 to 448 s each on 16 vCPUs (AMD EPYC, Intel Xeon).", "first guesses at the step's saddles with the learned potential PET-MAD and D3(BJ) (161 atoms): 648 s on 16 vCPUs (AMD EPYC).", "relaxations with a learned potential, and not DFT (157 atoms): 20 s on one shared H100.", "checks of the proposed structures with the learned potential PET-MAD and D3(BJ) (161 atoms): 87 s on 8 vCPUs (AMD EPYC).", "search for adsorbed complexes with the learned potential PET-MAD and D3(BJ), 3 runs (164 atoms): 804 to 1,438 s each on 16 vCPUs (AMD EPYC).", "single points of a molecule or a capped cluster in HSE06-D3(BJ), ωB97M-V, r²SCAN+rVV10, in a triple-zeta basis, in PySCF, 6 runs (36 to 43 atoms): 534 to 806 s each on 16 vCPUs (AMD EPYC, Intel Xeon).", "single points of a molecule or a capped cluster in HSE06-D3(BJ), ωB97M-V, r²SCAN+rVV10, in a triple-zeta basis, in PySCF, 4 runs (2 to 4 atoms): 9 to 18 s each on 8 vCPUs (AMD EPYC, Intel Xeon)."]}